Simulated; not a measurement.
{"formula": "Ba2AlF7", "space_group": "C2/c", "property": "band gap", "method": {"name": "HSE06, without phonons or spin–orbit coupling, but for the values that name the coupling", "program": "dft"}, "values": {"band_gap_eV": 8.83, "gap_type": "direct", "valence_top_at": "Γ", "conduction_bottom_at": "Γ", "least_direct_gap_eV": 8.83, "band_gap_with_spin_orbit_eV": 8.82}, "structure": {"cell": {"a": 12.154, "b": 8.243, "c": 8.704, "beta": 132.98}, "sites": [["Ba", "8f", 0.1564, 0.1582, 0.218], ["Al", "4e", 0, 0.5865, 0.25], ["F", "4e", 0, 0.375, 0.25], ["F", "8f", 0.0951, 0.2929, 0.7113], ["F", "8f", 0.138, 0.0854, 0.4995], ["F", "8f", 0.1529, 0.4209, 0.028]], "relaxed_in": "r²SCAN", "starting_structure": "a calculated one from the Alexandria database"}, "ground_state": {"method": "r²SCAN", "program": "dft", "energy_above_hull_meV_per_atom": 78, "band_gap_eV": 7.52, "magnetic_order": "none"}, "notes_on_the_results": {"notes": ["The gap with spin–orbit coupling is HSE06's, less the 0.01 eV that the coupling takes from the gap in r²SCAN on this structure."], "on_the_method": {"known_error": "In our tests on 19 halides to which it gave over 6 eV, HSE06 was 2 eV narrower than the measured gap on average."}}, "run_times": {"this_property": ["HSE06 single point with band energies (20 atoms, 3×3×3 k-mesh, bands at 5 k-points): 26 s on 16 vCPUs (AMD EPYC).", "r²SCAN+SOC single point with band energies (20 atoms, 3×3×3 k-mesh, with a search for the band edges over many further k-points): 19 s on 16 vCPUs (AMD EPYC).", "Together these used 12 vCPU-minutes.", "Of these, the runs added for a study of the band edges with spin–orbit coupling (methods run: r²SCAN+SOC) used 5.1 vCPU-minutes.", "A calculation may also rest on runs that weren't added for it."]}}